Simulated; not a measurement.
{"formula": "NbN", "space_group": "Fm-3m", "property": "dilute substitutional solute", "of": {"solute": "Ir"}, "method": {"name": "r²SCAN supercell, relaxed in a fixed cell and corrected for its strain", "program": "dft", "known_error": "In pure non-magnetic metals, plain r²SCAN missed 22 measured heats of solution by 0.13 eV on average and up to 0.5, 32 changes of volume by 0.6 Å³ and up to 3.8, with transition metals' the worst, and 18 bindings with a vacancy by 0.07 eV and up to 0.2, and all three heats at saturation were 0.3 to 0.7 eV too high; no compound was checked."}, "notes": ["One atom of Ir took the place of one of N or Nb in a supercell of 54 atoms that repeats every 9.4 Å, and the atoms were relaxed in the fixed cell. Each of two unlike sites was calculated.", "No site between the atoms was calculated. Each relaxation kept its starting symmetry, so a lower form with less would have been missed. Zero-point motion and the entropy of vibrations are left out.", "The remaining notes are on the crystal's structure and ground state.", "A real form can lie above another if it is made at high pressure or temperature. DFT can also misrank two forms, as r²SCAN puts rutile above anatase, and hcp Co above bcc."], "caution": "Some of these results are doubtful; see the notes after them.", "structure": {"cell": {"a": 4.411}, "sites": [["Nb", "4a", 0, 0, 0], ["N", "4b", 0.5, 0.5, 0.5]], "relaxed_in": "r²SCAN", "starting_structure": "a measured one from the Crystallography Open Database"}, "values": {"replaces": "N", "heat_of_solution_from_its_element_eV": 3.18, "chemical_potential_of_the_replaced_atom_for_that_heat_from_its_element_eV": -1.78, "heat_of_solution_at_saturation_eV": 3.85, "change_of_volume_Å3_per_solute_atom": 15.1, "strongest_binding_with_a_neighbouring_vacancy_that_is_not_rare_at_that_chemical_potential_eV": null}, "ground_state": {"method": "r²SCAN", "program": "dft", "energy_above_hull_meV_per_atom": 231, "magnetic_order": "none"}, "notes_on_the_results": {"notes": ["With a vacancy of N at 3.12 Å, a check fails. The crystal itself has a lower form, into which the defect lets it relax. With the atom put back, the supercell of 54 atoms relaxes to 26 meV per atom under the crystal, or 1.39 eV in all. There Nb has moved furthest, by 0.23 Å, and to within 0.1 Å the space group is Imm2. The electrons or holes that it frees crowd the bands of so small a supercell, which can make its energy far too high. So any figure below for the binding energy is only as calculated, and doesn't count as a value.", "Its heat of solution on N is 3.18 eV, counted from fcc Ir (space group Fm-3m). That is for the growth of the host that favours the solute most, with a chemical potential, counted from the element at 0 K, of −1.78 eV for N, in equilibrium with solid Nb₂N from the Materials Project. It would be 4.16 eV on Nb, in the growth that favours each. At saturation the heat on N is 3.85 eV, with chemical potentials, counted from the elements at 0 K, of −0.67 eV for Ir and −1.78 eV for N, in equilibrium with solid Nb₂N from the Materials Project and solid NbIr₃ from the Materials Project. The higher that is, the less dissolves. The host lies 128 meV per atom above its competing phases, which set the chemical potentials. Its own atoms' are on average that much higher, and one element's may be several times that, which would shift the heats.", "Relaxing moves the nearest atoms: 6 Nb by 0.24 Å outwards on average. By the cell's stress and the host's bulk modulus, each atom of Ir would swell the crystal by 15.1 Å³, or 141% of a mean atom's volume. For the fixed cell's strain, 0.26 eV has been taken off its energy there. For so large a misfit, larger cells changed the heats by up to 0.2 eV in our tests. The Ir has next to no moment.", "Its binding energy with a vacancy of N at 3.12 Å is −1.08 eV, so they repel. There the Ir, which is on N, moves 0.36 Å towards the empty site. With other neighbours it is 0.60 eV for Nb at 2.21 Å. Each is counted from the solute and the vacancy in cells of their own, with every cell corrected for its strain. With the vacancy of Nb at 2.21 Å, the Ir has gone 49% of the way to that site, and the pair might part more easily by leaving it there. A lone vacancy takes −1.14 eV on N and −0.74 eV on Nb, in the growth for which the heat of solution is given. A kind that takes over 0.3 eV more than the cheapest is rare, and its binding doesn't count.", "With a vacancy of Nb at 2.21 Å, a check fails. The crystal itself has a lower form, into which the defect lets it relax. With the atom put back, the supercell of 54 atoms relaxes to 21 meV per atom under the crystal, or 1.16 eV in all. There N has moved furthest, by 0.24 Å, and to within 0.1 Å the space group is I4mm. The electrons or holes that it frees crowd the bands of so small a supercell, which can make its energy far too high. That bears on no value, but does on any figure above for that site or pair.", "The remaining notes are on the crystal's structure and ground state.", "The crystal lies 231 meV per atom above another structure of this formula, one built by analogy with a form of TaN, in space group P-62m.", "Another structure of this formula, one from the Materials Project in space group P-6m2, lies 225 meV per atom below the crystal."]}, "run_times": {"this_property": ["Choice of a supercell: 3 s on 16 vCPUs (AMD EPYC).", "r²SCAN single point, 5 runs: from 5 s (2 atoms, 18×18×18 k-mesh) to 57 s (53 atoms, 6×6×6 k-mesh) on 4 vCPUs, summing to 1.8 min.", "r²SCAN single point, 14 runs: from 14 s (54 atoms, 3×3×3 k-mesh, spin-polarised) to 2.1 min (53 atoms, 6×6×6 k-mesh) on 16 vCPUs (AMD EPYC), summing to 9.6 min.", "r²SCAN relaxation in a fixed cell, 10 runs (3×3×3 k-mesh): from 14 s (54 atoms, 4 steps) to 95 s (53 atoms, 14 steps) on 16 vCPUs, summing to 5.5 min.", "r²SCAN relaxation in a fixed cell (53 atoms, 3×3×3 k-mesh, 8 steps): 3 s on one H100 GPU.", "r²SCAN relaxation in a fixed cell (54 atoms, 3×3×3 k-mesh, 4 steps): 23 s on 4 vCPUs (AMD EPYC 9R45).", "Together these used 4.2 vCPU-hours and 3 s of an H100.", "Its runs, timed or not, include those on the perfect crystal, but not any shared ones behind its elements' energies and its competing phases."]}}